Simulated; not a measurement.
{"formula": "InSbSe", "space_group": "Pm", "property": "Seebeck coefficient against doping and temperature", "of": {"carriers": "electrons"}, "method": {"name": "Boltzmann equation at a constant relaxation time, on r²SCAN's bands with spin–orbit coupling and without rVV10", "program": "The DFT code and BoltzTraP2 26.3.1"}, "notes": ["BoltzTraP2 interpolated the bands from 441 k-points that symmetry leaves distinct, and misses further points near the edges by about 2 meV.", "Each mass is that of one parabolic band with as many electrons and the same conductivity or Seebeck coefficient.", "The values without an axis are for grains of all orientations side by side. In so low a symmetry the axes are the conductivity's principal ones, which are found anew at each doping and temperature.", "While one sign of carrier conducts, the coefficient depends on how the relaxation time changes with energy, and not on its length. The second set of values has scattering in proportion to the density of states, which in doped crystals missed measurements by more, nearly always falling short, and sometimes had the wrong sign.", "Doping only moves the Fermi level in the static crystal's bands, which is crude at 10²¹ per cm³. Phonon drag and polarons are left out, and whether the crystal can be so doped or so heated isn't calculated.", "The remaining notes are on the crystal's structure and ground state.", "Without spin–orbit coupling, a narrow gap in r²SCAN+rVV10 of a compound of Sb, Te, Hg or Tl can be too wide as well as too narrow."], "caution": "Some of these results are doubtful; see the notes after them.", "structure": {"cell": {"a": 6.799, "b": 4.072, "c": 7.56, "beta": 106.9}, "sites": [["In", "1a", 0, 0, 0], ["In", "1b", 0.4662, 0.5, 0.0224], ["Sb", "1a", 0.2002, 0, 0.3854], ["Sb", "1b", 0.4986, 0.5, 0.401], ["Se", "1a", 0.5966, 0, 0.864], ["Se", "1b", 0.0806, 0.5, 0.8069]], "relaxed_in": "r²SCAN+rVV10", "starting_structure": "a calculated one from the Alexandria database"}, "values": {"net_doping_per_cm3": [1e+18, 1e+19, 1e+20, 1e+21], "seebeck_coefficient_microvolt_per_K": {"300 K": [-378, -186, -70, -42], "600 K": [-482, -289, -145, -77], "900 K": [-563, -377, -212, -104]}, "seebeck_coefficient_with_scattering_by_density_of_states_microvolt_per_K": {"300 K": [-340, -149, -2, -5], "600 K": [-410, -214, -44, -12], "900 K": [-460, -267, -89, -19]}, "seebeck_coefficient_by_axis_microvolt_per_K": {"best conducting": {"300 K": [-377, -185, -67, -48], "600 K": [-476, -283, -152, -87], "900 K": [-574, -387, -224, -115]}, "second": {"300 K": [-376, -184, -72, -33], "600 K": [-483, -290, -136, -63], "900 K": [-548, -365, -198, -90]}, "third": {"300 K": [-382, -192, -73, -43], "600 K": [-490, -297, -146, -77], "900 K": [-567, -381, -212, -103]}}, "conductivity_over_relaxation_time_1e18_per_ohm_m_s": {"300 K": [0.071, 0.73, 6.9, 50], "600 K": [0.07, 0.7, 6.5, 48], "900 K": [0.065, 0.63, 5.9, 45]}, "conductivity_over_relaxation_time_by_axis_1e18_per_ohm_m_s": {"best conducting": {"300 K": [0.085, 0.86, 7.9, 66], "600 K": [0.082, 0.81, 7.5, 65], "900 K": [0.076, 0.75, 7.1, 62]}, "second": {"300 K": [0.083, 0.85, 7.7, 48], "600 K": [0.081, 0.81, 7.3, 45], "900 K": [0.073, 0.71, 6.4, 42]}, "third": {"300 K": [0.046, 0.48, 5.0, 35], "600 K": [0.048, 0.48, 4.6, 34], "900 K": [0.045, 0.45, 4.2, 32]}}, "undoped_seebeck_coefficient_microvolt_per_K": {"600 K": -247, "900 K": -181}, "undoped_seebeck_coefficient_with_scattering_by_density_of_states_microvolt_per_K": {"600 K": -662, "900 K": -411}, "undoped_seebeck_coefficient_by_axis_microvolt_per_K": {"best conducting": {"600 K": -37, "900 K": -11}, "second": {"600 K": -360, "900 K": -278}, "third": {"600 K": -510, "900 K": -366}}, "undoped_conductivity_over_relaxation_time_1e18_per_ohm_m_s": {"600 K": 0.00018, "900 K": 0.0097}, "undoped_conductivity_over_relaxation_time_by_axis_1e18_per_ohm_m_s": {"best conducting": {"600 K": 0.00025, "900 K": 0.013}, "second": {"600 K": 0.0002, "900 K": 0.01}, "third": {"600 K": 0.00011, "900 K": 0.006}}, "undoped_carriers_of_each_sign_per_cm3": {"600 K": 1700000000000000.0, "900 K": 9.5e+16}, "fermi_level_above_the_conduction_band_bottom_eV": {"300 K": [-0.05, 0.02, 0.18, 0.44], "600 K": [-0.16, -0.03, 0.15, 0.43], "900 K": [-0.29, -0.11, 0.1, 0.4]}, "conductivity_mass_in_electron_masses": {"300 K": [0.4, 0.39, 0.41, 0.57], "600 K": [0.4, 0.4, 0.44, 0.59], "900 K": [0.44, 0.44, 0.48, 0.62]}, "seebeck_mass_in_electron_masses": {"300 K": [0.41, 0.39, 0.52, 1.4], "600 K": [0.46, 0.47, 0.62, 1.3], "900 K": [0.61, 0.63, 0.76, 1.3]}, "highest_power_factor_over_relaxation_time_1e10_W_per_m_K2_s": {"300 K": 8.6, "600 K": 28, "900 K": 50}, "doping_at_that_power_factor_per_cm3": {"300 K": 1e+21, "600 K": 1e+21, "900 K": 9e+20}, "seebeck_coefficient_at_that_power_factor_microvolt_per_K": {"300 K": -42, "600 K": -78, "900 K": -110}, "with_a_coefficient_of_at_least_100_microvolt_per_K": {"highest_power_factor_over_relaxation_time_1e10_W_per_m_K2_s": {"300 K": 2.7, "600 K": 25}, "doping_at_that_power_factor_per_cm3": {"300 K": 2e+19, "600 K": 4e+20}, "seebeck_coefficient_at_that_power_factor_microvolt_per_K": {"300 K": -128, "600 K": -101}}, "gap_of_these_bands_eV": 1.04}, "ground_state": {"method": "r²SCAN+rVV10", "program": "dft", "energy_above_hull_meV_per_atom": 29, "magnetic_order": "none"}, "notes_on_the_results": {"notes": ["The bands have a gap of 1.04 eV, against a gap of 1.08 eV without spin–orbit coupling.", "Within 0.3 eV of their bottom, the conduction bands have minima at Γ (one valley), at a point near k = (0, 0.32, 0) (2 valleys, with one spin, 0.18 eV higher) and at a point near k = (0, 0.33, 0) (2 valleys, with one spin, 0.29 eV higher). Here k is in the reciprocal axes of the conventional cell. Valleys with a barrier of under 15 meV between them count as one. Where the coupling parts the spins, a valley that is named for a point may lie beside it.", "The undoped values hang on the gap, and the coefficient above all on the assumption that electrons and holes have the same relaxation time. At 600 and 900 K they hold only for a perfect crystal, since a real one's defects can outnumber so few carriers. At 600 K the coefficient can be tens of μV/K off, since the sums count no state over 18 kT from the Fermi level. At 300 K the gap is too wide for the sums to give them.", "The highest power factor is sought among the dopings of 10¹⁷ to 10²¹ per cm³ that give the coefficient the carriers' own sign, and leave the Fermi level within 0.5 eV of the gap. At 300 K it is still rising at one of those limits. At 300 and 600 K its coefficient is under 100 μV/K in size, so the carriers' own conduction of heat would leave a poor thermoelectric."], "on_the_method": {"known_error": "In our only tests with gaps over 1 eV in r²SCAN, on three oxides and TiCoSb, whose gaps reach 2.2 eV, it fell short of all 14 measured coefficients, typically by a third."}}, "run_times": {"this_property": ["r²SCAN single point, 2 runs (6 atoms): 9 s (50 k-points) and 12 s (200 k-points) on 4 vCPUs (AMD EPYC).", "r²SCAN single point with band energies, 2 runs (6 atoms, 50 k-points): 8 s (bands at 32 k-points) and 22 s (bands at 103 k-points) on 4 vCPUs (AMD EPYC).", "r²SCAN+SOC single point with band energies, 3 runs (6 atoms, 50 k-points): from 28 s (bands at 63 k-points) to 50 s (bands at 229 k-points) on 16 vCPUs (AMD EPYC), summing to 2.0 min.", "BoltzTraP2, band interpolation and Boltzmann transport (6 atoms, 12 bands, 441 irreducible k-points): 7 s on 4 vCPUs (AMD EPYC).", "BoltzTraP2, band interpolation and search for valleys (6 atoms, 12 bands, 441 irreducible k-points): 5 s on 4 vCPUs (AMD EPYC).", "Together these used 36 vCPU-minutes."]}}